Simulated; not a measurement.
{"guest": "Mo", "face": "W(100)", "about": "Mo in place of W, from the face inwards. That bears on whether it gathers at the face of a growing film of W, or is buried in it.", "method": "Plane-wave PAW DFT in VASP 6.6.1, with its usual datasets at 450 eV. rev-vdW-DF2 made the structures, from the proposals of the learned potential PET-MAD. RPBE, BEEF-vdW and r²SCAN+rVV10 are single points on those, with all lengths scaled to each one's own lattice. The face is an ideal one, in a small cell with no other defect, and energies are electronic unless they say otherwise. The slab is W56, 9.4 Å thick with its lowest 16 atoms held, in a cell of 0.81 nm² by 23 Å. Its k-mesh is 3×3 for structures and 4×4 shifted for energies, which are extrapolated from a Gaussian smearing of 0.2 eV, and have a dipole correction. The slab's runs have no spin, and each state was tested for a magnet from one start in rev-vdW-DF2. Against rev-vdW-DF2's, lengths are +0.8% in RPBE, +0.5% in BEEF-vdW, -0.1% in r²SCAN+rVV10. The guest is counted from solid Mo, and the atom that it replaces from solid W.", "search": "One W atom was replaced in each of 4 of its planes. At each site, PET-MAD relaxed 32 starts up to 1.5 Å off the site, and DFT the lowest one or two that stayed within 2.4 Å of it and left the other atoms on theirs. Any structure in which whole planes of the film had slid was set aside, even if lower, since these values are for the unfaulted film. The guest may be lower between the atoms, on top of the face, or where a neighbour has filled the site, none of which is sought here, and nor is any barrier.", "known_errors": ["Our check against measurements, mostly quoted ones, had only lone atoms in pure metals, with no halogen and only two on a lattice site. It added the interstitials' zero-point energies. For the deepest H's energy against the enthalpy of solution in the bulk, in 14 cases (H), rev-vdW-DF2 was off by a mean 0.11 eV (24% of their mean size), and by 21% in the changes between them, which met our mark. The first figure is 42% in RPBE, 52% in BEEF-vdW and 23% in r²SCAN+rVV10. For the face's state against the deepest, beside the enthalpy of segregation, in 15 cases (C, S, Si and H), rev-vdW-DF2 was off by a mean 0.29 eV (23% of their mean size), and by 56% in the changes between them, which missed our mark. The first figure is 25% in RPBE, 25% in BEEF-vdW and 30% in r²SCAN+rVV10. Those on a lattice site were off by 0.70 eV (50%) and 0.75 eV (79%), against measurements that we had marked beforehand as weak.", "In random samples, the differences between a case's states and tops moved by a mean 0.01 eV (1% of their mean size) and at most 0.10 eV, in 174 cases, with two more k-points each way in rev-vdW-DF2. Lone atoms' formation energies then moved by a mean 0.01 eV (1% of their mean size) and at most 0.14 eV, in 171 cases. The Bader charges' grid wasn't tested.", "Our DFT code, a second code with its own datasets, differed on the energies between states and tops by a mean 0.02 eV (1% of their mean size) and at most 0.14 eV, in 122 cases, and in r²SCAN+rVV10 by a mean 0.02 eV (1% of their mean size) and at most 0.15 eV, in 122 cases. It didn't repeat the formation energies.", "On lattice sites, a larger slab moved those differences in rev-vdW-DF2 by a mean 0.11 eV (13% of their mean size) and at most 0.53 eV, in 18 cases, and the formation energies by a mean 0.09 eV (5% of their mean size) and at most 0.59 eV, in 20 cases.", "Between the atoms, a larger slab moved those differences in rev-vdW-DF2 by a mean 0.08 eV (4% of their mean size) and at most 0.37 eV, in 9 cases, and the formation energies by a mean 0.05 eV (4% of their mean size) and at most 0.20 eV, in 9 cases.", "With three times the starts, on the same potential, 1 of 119 states and 1 of 15 tops were new or over 0.05 eV lower."], "sites": [{"site_under_the_outermost_atoms_Å": 0.0, "the_guest_lies": "in the site", "formation_energy_eV": {"rev-vdW-DF2": -0.39, "RPBE": -0.41, "BEEF-vdW": -0.44, "r²SCAN+rVV10": -0.44, "range": "0.05 eV, 12% of their mean size", "signs": "agree"}, "energy_over_that_at_4.6_Å_eV": {"rev-vdW-DF2": -0.35, "RPBE": -0.37, "BEEF-vdW": -0.39, "r²SCAN+rVV10": -0.39, "range": "0.04 eV, 11% of their mean size", "signs": "agree"}, "in_rev-vdW-DF2": {"move_off_the_site_Å": 0.01, "height_over_the_clean_face's_outermost_atoms_Å": 0.01, "nearest_neighbours_Å": {"W": [2.5, 2.7, 2.7, 2.86, 2.86, 2.87, 3.09]}, "bader_charge_e": 0.01, "largest_move_of_a_film_atom_Å": 0.03, "it_and_its_neighbours_Å": "Mo 0.00 0.00 0.01; W -2.02 0.00 -1.46; W 0.29 -2.24 -1.47; W 0.29 2.24 -1.47; W -1.76 -2.26 -0.01; W -1.76 2.26 -0.01; W 2.46 0.00 -1.47; W 0.24 0.00 -3.07"}}, {"site_under_the_outermost_atoms_Å": 1.5, "the_guest_lies": "in the site", "formation_energy_eV": {"rev-vdW-DF2": -0.04, "RPBE": -0.04, "BEEF-vdW": -0.05, "r²SCAN+rVV10": -0.04, "range": "0.01 eV, of values near zero", "signs": "agree"}, "energy_over_that_at_4.6_Å_eV": {"rev-vdW-DF2": 0.0, "RPBE": 0.0, "BEEF-vdW": 0.0, "r²SCAN+rVV10": 0.0, "range": "0.00 eV, of values near zero", "signs": "too near zero to tell"}, "in_rev-vdW-DF2": {"move_off_the_site_Å": 0.01, "height_over_the_clean_face's_outermost_atoms_Å": -1.47, "nearest_neighbours_Å": {"W": [2.49, 2.7, 2.7, 2.74, 2.76, 2.76, 2.77, 2.87, 3.12, 3.12]}, "bader_charge_e": 0.13, "largest_move_of_a_film_atom_Å": 0.02, "it_and_its_neighbours_Å": "Mo 0.00 0.00 -1.47; W 2.02 0.00 -0.01; W 0.28 -2.25 -0.01; W 0.28 2.25 -0.01; W -2.22 0.00 -3.07; W 0.05 2.24 -3.07; W 0.05 -2.24 -3.07; W 2.26 0.00 -3.08; W -2.47 0.00 0.00; W -2.17 2.24 -1.47; W -2.17 -2.24 -1.47"}}, {"site_under_the_outermost_atoms_Å": 3.1, "the_guest_lies": "in the site", "formation_energy_eV": {"rev-vdW-DF2": -0.02, "RPBE": -0.03, "BEEF-vdW": -0.02, "r²SCAN+rVV10": -0.03, "range": "0.01 eV, of values near zero", "signs": "too near zero to tell"}, "energy_over_that_at_4.6_Å_eV": {"rev-vdW-DF2": 0.02, "RPBE": 0.02, "BEEF-vdW": 0.02, "r²SCAN+rVV10": 0.02, "range": "0.00 eV, of values near zero", "signs": "too near zero to tell"}, "in_rev-vdW-DF2": {"move_off_the_site_Å": 0.0, "height_over_the_clean_face's_outermost_atoms_Å": -3.07, "nearest_neighbours_Å": {"W": [2.73, 2.73, 2.74, 2.74, 2.75, 2.75, 2.75, 2.78, 3.09, 3.15, 3.15, 3.16, 3.19, 3.19]}, "bader_charge_e": 0.15, "largest_move_of_a_film_atom_Å": 0.01, "it_and_its_neighbours_Å": "Mo 0.00 0.00 -3.07; W 2.23 0.00 -4.64; W -2.21 0.00 -1.48; W -0.02 -2.24 -4.65; W -0.02 2.24 -4.65; W -2.25 0.00 -4.64; W -0.05 -2.24 -1.47; W -0.05 2.24 -1.47; W 2.27 0.00 -1.47; W 0.24 0.00 0.00; W 2.21 -2.24 -3.08; W 2.21 2.24 -3.08; W -0.01 0.00 -6.23; W -2.27 -2.24 -3.08; W -2.27 2.24 -3.08"}}, {"site_under_the_outermost_atoms_Å": 4.6, "the_guest_lies": "in the site", "formation_energy_eV": {"rev-vdW-DF2": -0.05, "RPBE": -0.05, "BEEF-vdW": -0.05, "r²SCAN+rVV10": -0.04, "range": "0.01 eV, of values near zero", "signs": "agree"}, "in_rev-vdW-DF2": {"move_off_the_site_Å": 0.0, "height_over_the_clean_face's_outermost_atoms_Å": -4.65, "nearest_neighbours_Å": {"W": [2.72, 2.74, 2.74, 2.75, 2.75, 2.75, 2.75, 2.75, 3.16, 3.17, 3.17, 3.17, 3.17, 3.17]}, "bader_charge_e": 0.12, "largest_move_of_a_film_atom_Å": 0.0, "it_and_its_neighbours_Å": "Mo 0.00 0.00 -4.65; W 2.23 0.00 -3.08; W 0.02 -2.24 -3.08; W 0.02 2.24 -3.08; W 2.24 0.00 -6.23; W 0.00 -2.24 -6.23; W 0.00 2.24 -6.23; W -2.24 0.00 -6.23; W -2.26 0.00 -3.08; W 0.00 0.00 -7.81; W -2.24 -2.24 -4.65; W -2.24 2.24 -4.65; W -0.04 0.00 -1.47; W 2.25 -2.24 -4.65; W 2.25 2.24 -4.65"}}], "run_times": ["rev-vdW-DF2 single points on a crystal at several volumes in VASP, 2 runs (1 atoms): 353 to 403 s each on 16 vCPUs (AMD EPYC).", "RPBE single points on a crystal at several volumes in VASP, 2 runs (1 atoms): 21 to 25 s each on 16 vCPUs (AMD EPYC).", "BEEF-vdW single points on a crystal at several volumes in VASP, 2 runs (1 atoms): 228 to 420 s each on 16 vCPUs (AMD EPYC, Intel Xeon).", "r²SCAN+rVV10 single points on a crystal at several volumes in VASP, 2 runs (1 atoms): 94 s each on 16 vCPUs (AMD EPYC).", "a search with the learned potential PET-MAD, 5 runs (56 atoms): 41 to 100 s each on 16 vCPUs (AMD EPYC, Intel Xeon).", "rev-vdW-DF2 relaxation of a slab in VASP, with the learned potential PET-MAD choosing the steps, 6 runs (56 atoms): 989 to 2,569 s each on 16 vCPUs (AMD EPYC).", "rev-vdW-DF2 single point on a slab in VASP, with Bader's charges by critic2, 5 runs (56 atoms): 825 to 1,053 s each on 16 vCPUs (AMD EPYC, Intel Xeon).", "RPBE, BEEF-vdW and r²SCAN+rVV10 single points on a slab in VASP, 5 runs (56 atoms): 3,232 to 5,602 s each on 16 vCPUs (AMD EPYC, Intel Xeon).", "rev-vdW-DF2 test for spin in VASP, 5 runs (56 atoms): 1,938 to 2,907 s each on 16 vCPUs (AMD EPYC, Intel Xeon)."]}